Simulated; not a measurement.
{"formula": "Na3AlCr2S6", "space_group": "C2/m", "property": "orbital make-up of the electronic states", "method": {"name": "r²SCAN, with Löwdin's projections of the states", "program": "our DFT code", "known_error": "In our tests on 61 crystals, our DFT code and VASP agreed within 0.05 eV on a centre and 1 point on a share nine times in ten, but another choice of orbitals often changes a share by 10 to 60% of itself, and typically moves a centre by 0.1 eV, or by 0.3 for an early metal's d and 0.7 for a metal's p."}, "notes": ["Our DFT code projects the states on free atoms' orbitals, made orthogonal by Löwdin's method, and our own script averages over energy, so counts and shares are approximate.", "A shell's centre is the mean energy of the middle 80% of its filled states, over all its element's atoms, and its marks are the means around their 10% and 90% points. Its count includes its share of the bonds, so a formally empty shell has one too.", "Energies are from the valence-band top, and states are counted down to −17 eV. A shell may have gaps between its marks, so its centre is a mean and needn't be a level. Weight in a distant band can pull a mark far out, and the centre too.", "The shares of the highest filled and the lowest empty state are means over any states that are degenerate with them. Those within 0.3 eV can differ, since a flatter band nearby can outweigh that state.", "The rest of the states lies in shells that aren't named, such as most elements' outer s, or in no orbital, as between the atoms. Most metals' empty p shells aren't projected on, so their neighbours' counts and shares take in part of that weight.", "The remaining notes are on the crystal's structure and ground state.", "r²SCAN can choose the wrong magnetic order, or give one to a crystal that really has none."], "caution": "The crystal's structure or ground state is in some doubt; see the notes after the results.", "structure": {"cell": {"a": 6.179, "b": 10.702, "c": 6.798, "beta": 107.63}, "sites": [["Na", "2a", 0, 0, 0], ["Na", "4g", 0, 0.3322, 0], ["Al", "2d", 0, 0.5, 0.5], ["Cr", "4h", 0, 0.1666, 0.5], ["S", "4i", 0.2346, 0, 0.7012], ["S", "8j", 0.2332, 0.3337, 0.7009]], "relaxed_in": "r²SCAN", "starting_structure": "a calculated one from the Alexandria database"}, "values": {"filled_shells": {"Al 3p": {"electrons_per_atom": 1.7, "centre_eV": null, "lower_mark_eV": null, "upper_mark_eV": -1.8}, "Cr 3d": {"electrons_per_atom": 4.7, "centre_eV": -1.77, "lower_mark_eV": -4.8, "upper_mark_eV": -0.4}, "S 3p": {"electrons_per_atom": 4.9, "centre_eV": -2.4, "lower_mark_eV": -4.4, "upper_mark_eV": -0.6}}, "shares_within_0.3_eV_of_the_valence_band_top_percent": {"S 3p": 69, "Cr 3d": 28, "Al 3p": 1, "the rest": 2}, "shares_within_0.3_eV_of_the_conduction_band_bottom_percent": {"Cr 3d": 55, "S 3p": 30, "Al 3p": 1, "the rest": 14}, "shares_of_the_highest_filled_state_percent": {"S 3p": 95, "Cr 3d": 3, "Al 3p": 1, "the rest": 2}, "shares_of_the_lowest_empty_state_percent": {"Cr 3d": 55, "S 3p": 27, "Al 3p": 1, "the rest": 17}, "other_spins_edge_below_the_valence_band_top_eV": 0.08, "other_spins_edge_above_the_conduction_band_bottom_eV": 0.23, "top_and_bottom_have_opposite_spins": false}, "ground_state": {"method": "r²SCAN", "program": "our DFT code", "energy_above_hull_meV_per_atom": 10, "magnetic_order": "ferromagnetic", "kind_of_order_is_decided_in_this_method": false}, "notes_on_the_results": {"notes": ["Part of Al 3p lies far down, among the s bands, which pull its lower mark down to −12.6 eV, and can pull its centre too, which comes out at −7.16 eV, so neither is given as a value.", "The remaining notes are on the crystal's structure and ground state.", "The magnetic order is undecided, since the lowest states are too close to rank with confidence.", "The gap depends on the order: in r²SCAN and on the same k-points, another state, with opposed spins and no net moment, has a gap that is 0.09 eV wider.", "Without a U, the gap in r²SCAN of a compound with moments on an open d shell can be several times too narrow."]}, "run_times": {"this_property": ["Our DFT code, r²SCAN single point with density of states (12 atoms, 100 k-points, 1,089-point k-mesh for the density of states, spin-polarised): 27 s on 16 vCPUs (AMD EPYC)."]}}